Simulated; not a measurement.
{"material": "amorphous SiO₂/largely crystalline HfO₂ with an oxide layer of 50% Mg and 50% Rb", "family": "dipole layers between amorphous silica and largely crystalline hafnia", "design": {"dopant": "Rb", "codopant": "Mg", "share": 50}, "added_cations_1e14_per_cm2": {"Mg": 3.63, "Rb": 3.63}, "method": "Learned potentials made this structure. NEP89 quenched the two films, and PET-MAD relaxed them, and then, with every mass set to 25 u, melted the middle of the stack at 5000 K, held it at 3200 K for 4.5 ps, cooled it to 1400 K in 9 ps and then to 100 K, and relaxed it. r²SCAN at 500 eV (PAW, Γ point, dipole correction) then relaxed it for up to 12 steps, towards 0.12 eV/Å. Atoms tagged 0 stayed where the potentials put them, and those tagged 2 moved as one body. The undoped stacks' and crystalline oxides' values were calculated beforehand in the DFT code, with the same PAW files. A threshold shift is the vacuum step of a blank, which is the same stack with a layer of HfO₂, less this stack's.", "check_against_measurements": "This method missed its check: for six elements, differences between mean shifts were 0.32 V off, where 0.25 was allowed and predicting no change gives 0.44. That supports a large change's direction, and not its size. The other quantities are unchecked. No measured shift was compared for Rb.", "limits": "There is no silicon channel, gate metal or fixed charge, and the layer was put at the interface by hand. The potentials have no explicit long-range electrostatics. PET-MAD's energies favour large dipoles more than r²SCAN's do, so it probably exaggerates differences between layers. The slab's free faces can set its gap. The melt's height is fixed by an assumed volume for each oxide, which the added thickness mostly repeats.", "note": "This is one small glass. Its step scatters from glass to glass by 0.6 to 1.2 V, depending on the layer, so only the mean of many is a prediction. A state's shares are as the DFT code divides it among the atoms, and another division would give other shares.", "zero_of_the_shifts": "The blank only adds HfO₂ to HfO₂, which should shift nothing, yet its vacuum step lies 0.26 ± 0.05 V from that of the stack with no layer, for an unknown cause. So the zero of these shifts is unsure by about that much, and those from the blank were mostly more negative than the measured ones.", "threshold_shift_of_all_cells_V": {"mean": -1.329, "standard_error": 0.092, "cells": 126, "mean_from_the_stack_with_no_layer": -1.071}, "r2SCAN": {"vacuum_step_hafnia_less_silica_eV": 1.143, "slab_gap_eV": 3.081, "highest_filled_state_shares": {"O": 0.95, "Si": 0.0, "Hf": 0.04, "Rb": 0.0, "Mg": 0.0}, "lowest_empty_state_shares": {"O": 0.68, "Si": 0.21, "Hf": 0.01, "Rb": 0.06, "Mg": 0.05}, "threshold_shift_V": -2.532, "largest_force_left_eV_per_angstrom": 0.105, "dopants": {"Mg": {"effective_coordination_number": 3.91, "oxygen_bond_angstrom": 2.012, "share_of_its_oxygens_on_Si": 0.38, "share_of_its_oxygens_on_Hf": 0.75}, "Rb": {"effective_coordination_number": 4.5, "oxygen_bond_angstrom": 2.845, "share_of_its_oxygens_on_Si": 0.31, "share_of_its_oxygens_on_Hf": 0.75}}, "Si_O_Si_bridges": 45, "oxygens_on_one_Si": 6, "O_O_bonds": 0}, "structure_from_the_learned_potentials": {"cell_angstrom": [10.5, 10.5, 29.0], "elements": "O O O Si O O Si Si O O O O O O Si O O Si Si O O O Si O O Si Si Si Si O O O Si Si O O O O O O O O O Si O Si O O O O O O Si Si Si O Si O Si O Si O O Si O Si Si O O O O O O O Hf O O O Hf O O O Hf O O O O Hf Hf Hf O Hf Hf Hf O Hf Hf O Hf O Hf Hf O O O Hf Hf O O O O O Hf O O O Hf O O O Hf Hf O Hf O Hf Hf O O O O O O O O O Hf O O O O O O O O Rb Mg Rb O O Mg O O O Rb Rb Mg Mg", "tags": "00101011101100111000011000001111010101111000110011001100011111110000110021212221121112122211212111211121221221111212221222212111111222112222121211111111111111", "positions_angstrom": [[1.993, 1.491, 8.914], [4.124, 2.274, 7.517], [1.976, 8.66, 12.421], [9.264, 4.665, 5.992], [8.359, 8.811, 10.028], [5.684, 2.677, 5.485], [4.79, 9.333, 9.452], [3.712, 4.1, 11.262], [9.993, 9.062, 12.218], [8.797, 4.752, 7.547], [6.657, 6.479, 11.645], [0.931, 5.706, 9.636], [2.145, 7.383, 7.977], [10.11, 0.345, 8.669], [6.89, 4.932, 11.003], [8.811, 7.433, 13.896], [3.432, 3.464, 9.806], [0.971, 0.713, 7.906], [4.201, 2.12, 5.911], [4.209, 0.537, 5.549], [8.827, 8.846, 6.002], [5.886, 10.004, 10.463], [8.742, 10.21, 9.206], [0.707, 1.694, 6.623], [6.186, 9.282, 5.982], [2.077, 8.446, 6.744], [9.853, 7.606, 6.312], [4.667, 9.713, 6.37], [7.404, 9.764, 11.013], [4.372, 7.773, 12.098], [8.523, 4.996, 11.425], [6.84, 4.744, 9.378], [0.854, 7.152, 8.941], [9.293, 3.586, 11.126], [7.365, 2.613, 7.616], [3.894, 2.971, 12.331], [4.688, 10.034, 7.958], [3.422, 9.516, 10.332], [0.423, 6.518, 12.084], [0.798, 8.256, 10.119], [3.819, 10.37, 12.859], [10.065, 7.369, 7.938], [2.804, 2.816, 5.338], [7.881, 3.848, 8.534], [8.195, 0.614, 10.472], [7.463, 2.744, 12.981], [1.689, 9.894, 7.349], [1.978, 3.761, 7.615], [0.374, 3.855, 11.346], [4.847, 5.277, 10.879], [3.549, 8.567, 6.069], [7.71, 10.076, 8.005], [3.458, 9.139, 11.949], [1.054, 5.314, 11.201], [2.926, 2.761, 8.484], [8.186, 3.61, 5.319], [1.425, 3.113, 6.23], [5.15, 7.703, 9.595], [8.812, 8.962, 13.358], [9.149, 10.151, 14.343], [5.177, 6.901, 11.023], [8.918, 2.482, 12.229], [6.671, 1.44, 13.348], [0.639, 8.086, 11.723], [9.304, 6.249, 5.576], [7.235, 2.443, 5.994], [7.643, 9.903, 6.395], [7.726, 0.898, 5.703], [8.923, 3.177, 9.614], [2.548, 5.138, 11.727], [0.268, 4.088, 5.659], [0.856, 7.983, 5.76], [8.263, 5.098, 23.628], [1.807, 8.591, 19.248], [1.718, 3.345, 23.252], [3.943, 0.236, 17.798], [8.26, 1.599, 23.624], [0.247, 10.347, 21.867], [9.633, 8.596, 22.153], [4.195, 1.633, 19.988], [9.173, 6.956, 18.105], [0.245, 3.348, 21.865], [3.151, 6.922, 19.434], [4.022, 3.28, 17.912], [9.076, 10.475, 17.913], [2.97, 10.353, 21.669], [4.131, 8.68, 20.045], [1.719, 10.346, 23.254], [1.719, 6.845, 23.248], [6.97, 6.846, 23.256], [6.829, 1.486, 19.293], [2.884, 3.198, 19.549], [4.385, 8.598, 22.151], [5.364, 1.713, 17.928], [3.013, 8.598, 23.62], [7.92, 10.316, 19.631], [7.865, 6.876, 19.652], [6.926, 8.621, 19.32], [6.966, 3.346, 23.253], [9.917, 5.126, 16.336], [10.359, 5.062, 18.348], [8.18, 3.813, 16.261], [0.57, 1.597, 23.68], [6.803, 5.277, 19.326], [3.014, 5.096, 23.619], [9.633, 1.596, 22.153], [2.882, 10.357, 19.422], [5.822, 8.6, 23.681], [5.495, 3.345, 21.863], [6.328, 0.715, 16.456], [0.305, 8.084, 16.38], [9.379, 5.228, 20.084], [8.17, 0.235, 16.053], [2.972, 6.848, 21.664], [1.08, 0.062, 17.865], [5.498, 6.848, 21.866], [4.38, 1.596, 22.153], [0.572, 5.099, 23.678], [7.497, 5.806, 15.67], [8.221, 10.347, 21.669], [6.968, 10.346, 23.253], [9.631, 5.097, 22.153], [8.264, 8.596, 23.626], [0.05, 1.716, 18.514], [0.572, 8.594, 23.679], [0.121, 8.772, 18.254], [8.993, 7.129, 16.041], [9.03, 2.036, 15.874], [6.54, 3.562, 11.808], [6.48, 3.459, 17.224], [9.463, 8.727, 20.016], [8.22, 6.846, 21.67], [0.248, 6.846, 21.859], [5.821, 5.096, 23.677], [9.411, 1.43, 20.079], [1.188, 3.468, 18.331], [4.384, 5.096, 22.148], [5.819, 1.596, 23.679], [2.966, 3.342, 21.666], [3.012, 1.598, 23.628], [3.901, 5.011, 20.034], [8.217, 3.35, 21.669], [1.45, 6.147, 18.663], [5.5, 10.348, 21.86], [1.644, 1.524, 19.812], [1.032, 1.1, 11.744], [4.896, 1.418, 12.749], [5.345, 8.566, 16.827], [7.892, 8.719, 16.236], [9.094, 3.349, 18.16], [5.249, 4.887, 18.196], [4.164, 6.48, 17.827], [7.418, 9.246, 12.517], [7.722, 3.864, 14.102], [1.884, 10.111, 15.322], [2.371, 5.422, 16.01], [7.776, 3.435, 19.665], [7.696, 5.813, 13.716]]}, "structure_after_r2SCAN": {"cell_angstrom": [10.5, 10.5, 29.0], "elements": "O O O Si O O Si Si O O O O O O Si O O Si Si O O O Si O O Si Si Si Si O O O Si Si O O O O O O O O O Si O Si O O O O O O Si Si Si O Si O Si O Si O O Si O Si Si O O O O O O O Hf O O O Hf O O O Hf O O O O Hf Hf Hf O Hf Hf Hf O Hf Hf O Hf O Hf Hf O O O Hf Hf O O O O O Hf O O O Hf O O O Hf Hf O Hf O Hf Hf O O O O O O O O O Hf O O O O O O O O Rb Mg Rb O O Mg O O O Rb Rb Mg Mg", "tags": "00101011101100111000011000001111010101111000110011001100011111110000110021212221121112122211212111211121221221111212221222212111111222112222121211111111111111", "positions_angstrom": [[1.993, 1.491, 8.914], [4.124, 2.274, 7.517], [1.916, 8.805, 12.409], [9.264, 4.665, 5.992], [8.339, 8.932, 10.093], [5.684, 2.677, 5.485], [4.74, 9.396, 9.471], [3.66, 4.156, 11.263], [9.959, 9.276, 12.244], [8.797, 4.752, 7.547], [6.576, 6.586, 11.593], [0.892, 5.721, 9.655], [2.145, 7.383, 7.977], [10.11, 0.345, 8.669], [6.852, 5.037, 10.941], [8.669, 7.821, 13.911], [3.433, 3.473, 9.81], [0.971, 0.713, 7.906], [4.201, 2.12, 5.911], [4.209, 0.537, 5.549], [8.827, 8.846, 6.002], [5.858, 10.081, 10.418], [8.726, 10.289, 9.217], [0.707, 1.694, 6.623], [6.186, 9.282, 5.982], [2.077, 8.446, 6.744], [9.853, 7.606, 6.312], [4.667, 9.713, 6.37], [7.356, 9.928, 10.998], [4.302, 7.875, 12.099], [8.482, 5.137, 11.261], [6.788, 4.749, 9.319], [0.854, 7.152, 8.941], [9.221, 3.693, 11.143], [7.365, 2.613, 7.616], [3.869, 3.091, 12.396], [4.688, 10.034, 7.958], [3.389, 9.624, 10.351], [0.373, 6.662, 12.087], [0.751, 8.288, 10.098], [3.838, 10.457, 12.92], [10.065, 7.369, 7.938], [2.804, 2.816, 5.338], [7.881, 3.848, 8.534], [8.131, 0.762, 10.403], [7.342, 3.11, 13.097], [1.689, 9.894, 7.349], [1.978, 3.761, 7.615], [0.288, 3.962, 11.441], [4.752, 5.372, 10.839], [3.549, 8.567, 6.069], [7.71, 10.076, 8.005], [3.403, 9.274, 11.974], [0.982, 5.412, 11.248], [2.926, 2.761, 8.484], [8.186, 3.61, 5.319], [1.425, 3.113, 6.23], [5.059, 7.765, 9.582], [8.754, 9.356, 13.401], [9.057, 10.638, 14.283], [5.069, 6.981, 11.014], [8.771, 2.717, 12.346], [6.599, 1.834, 13.684], [0.564, 8.246, 11.719], [9.304, 6.249, 5.576], [7.235, 2.443, 5.994], [7.643, 9.903, 6.395], [7.726, 0.898, 5.703], [8.914, 3.206, 9.632], [2.487, 5.197, 11.718], [0.268, 4.088, 5.659], [0.856, 7.983, 5.76], [7.674, 5.825, 23.635], [1.27, 9.341, 19.104], [1.13, 4.072, 23.259], [3.417, 0.926, 17.787], [7.672, 2.325, 23.63], [-0.342, 11.073, 21.874], [9.045, 9.322, 22.16], [3.633, 2.358, 19.976], [8.544, 7.663, 18.09], [-0.344, 4.074, 21.872], [2.56, 7.642, 19.437], [3.446, 3.972, 17.894], [8.418, 11.077, 17.815], [2.381, 11.08, 21.676], [3.553, 9.395, 20.036], [1.13, 11.073, 23.261], [1.131, 7.571, 23.255], [6.381, 7.572, 23.263], [6.272, 2.206, 19.287], [2.318, 3.901, 19.556], [3.797, 9.325, 22.157], [4.839, 2.417, 17.907], [2.425, 9.325, 23.627], [7.372, 11.034, 19.626], [7.278, 7.593, 19.674], [6.365, 9.338, 19.312], [6.377, 4.072, 23.26], [9.361, 5.772, 16.369], [9.782, 5.771, 18.383], [7.669, 4.433, 16.265], [-0.018, 2.324, 23.687], [6.22, 6.004, 19.285], [2.425, 5.822, 23.625], [9.044, 2.323, 22.16], [2.369, 11.063, 19.442], [5.233, 9.326, 23.687], [4.906, 4.072, 21.869], [5.851, 1.373, 16.454], [-0.267, 8.704, 16.405], [8.773, 5.932, 20.083], [7.654, 0.858, 15.877], [2.383, 7.574, 21.671], [0.449, 0.788, 17.729], [4.909, 7.574, 21.873], [3.792, 2.322, 22.16], [-0.016, 5.826, 23.685], [6.972, 6.384, 15.578], [7.632, 11.073, 21.676], [6.38, 11.073, 23.259], [9.042, 5.823, 22.16], [7.675, 9.323, 23.633], [-0.499, 2.41, 18.472], [-0.016, 9.32, 23.686], [-0.49, 9.501, 18.223], [8.45, 7.732, 16.046], [8.556, 2.657, 15.823], [6.466, 3.697, 11.775], [5.909, 4.132, 17.155], [8.898, 9.439, 20.004], [7.631, 7.573, 21.677], [-0.341, 7.572, 21.865], [5.232, 5.823, 23.684], [8.87, 2.09, 20.038], [0.611, 4.186, 18.34], [3.796, 5.823, 22.155], [5.231, 2.322, 23.686], [2.378, 4.068, 21.672], [2.423, 2.324, 23.635], [3.332, 5.728, 20.014], [7.628, 4.076, 21.675], [0.843, 6.858, 18.729], [4.911, 11.074, 21.867], [1.088, 2.208, 19.75], [0.651, 1.455, 13.016], [4.825, 1.573, 13.04], [4.936, 9.229, 16.967], [7.322, 9.345, 15.856], [8.509, 4.029, 18.153], [4.649, 5.6, 18.2], [3.535, 7.196, 17.793], [7.346, 9.594, 12.542], [7.51, 4.411, 14.018], [1.94, 10.13, 15.748], [1.852, 5.804, 16.108], [7.212, 4.174, 19.69], [7.377, 6.344, 13.669]]}, "run_times": ["melt and quench of 2 cells with the learned potential PET-MAD, 64 runs (158 atoms): 4,064 to 5,571 s each on 4 vCPUs (AMD EPYC).", "r²SCAN relaxation, 126 runs (158 atoms): 115 to 1,168 s each on 16 vCPUs (AMD EPYC, Intel Xeon).", "HSE06 single point, 4 runs (158 atoms): 514 to 966 s each on 16 vCPUs (AMD EPYC, Intel Xeon)."]}